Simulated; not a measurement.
{"formula": "Bi2Te0.333Se2.667", "space_group": "R-3m", "property": "random alloy", "of": {"alloy": "Bi2(Te1-xSex)3", "x": 0.889}, "method": {"name": "r²SCAN+rVV10 on a special quasirandom cell of 75 atoms, at 0 K and without the entropy of mixing; the gap is HSE06's without spin–orbit coupling, self-consistent on one k-point, plus what a dense mesh adds in the end members, and with degenerate band edges averaged", "program": "The DFT code, and icet 4.0 for the arrangement", "known_error": "In our tests on 56 compounds of Tl, Pb or Bi, HSE06 without spin–orbit coupling missed the measured gap by 0.5 eV on average, and was usually too wide; in 15 alloys, mostly of tetrahedral semiconductors, its bowing was 0.2 eV off on average."}, "notes": ["The distances are means over each shared site's 3 or 6 nearest atoms.", "Te is spread evenly over 2 kinds of site, though real atoms may prefer one.", "The formation energy is relative to rhombohedral Bi, trigonal Se and trigonal Te.", "Our list of phases has no other structure of this formula, so none was compared.", "Coordinates of k are in the reciprocal axes of the conventional cell."], "structure": {"cell": {"a": 4.171, "c": 29.644}, "sites": [["Bi", "6c", 0, 0, 0.3992], [{"Te": 0.111, "Se": 0.889}, "3a", 0, 0, 0], [{"Te": 0.111, "Se": 0.889}, "6c", 0, 0, 0.2146]], "relaxed_in": "r²SCAN+rVV10", "starting_structure": "one between the relaxed Bi2Te3 and Bi2Se3, both begun in the structure of Bi2Te3, which is a measured one from the Crystallography Open Database"}, "values": {"band_gap_eV": 0.78, "band_gap_with_spin_orbit_eV": null, "gap_type": "direct", "valence_top_at": "Γ", "conduction_bottom_at": "Γ", "gaps_to_the_conduction_edge_at_other_points_eV": {"zone-boundary point k = (0, 0, 1.5)": 1.05}, "bowing_at_this_x_eV": 0.43, "end_members_gaps_in_this_structure_eV": {"Bi2Te3": 0.86, "Bi2Se3": 0.82}, "mixing_energy_meV_per_atom": 6.8, "interaction_parameter_eV_per_shared_site": 0.114, "formation_energy_eV_per_atom": -0.413, "density_g_per_cm3": 7.49, "volume_Å3_per_atom": 29.77, "volume_above_vegards_law_percent": 0.2, "mean_nearest_neighbour_distances_Å": {"Bi–Te": 3.12, "Bi–Se": 2.97}}, "ground_state": {"method": "r²SCAN+rVV10", "program": "dft", "energy_above_hull_meV_per_atom": 9}, "notes_on_the_results": {"notes": ["The gap with spin–orbit coupling has no value, since the coupling may have inverted r²SCAN+rVV10's bands, whose gap is 0.59 eV without it. Taken as it stands, the coupling's change of −0.51 eV would give 0.27 eV.", "The structure is the supercell's average, in Bi2Te3's symmetry, and the atoms lie up to 0.26 Å from its sites. A learned potential took the relaxation's first steps, and DFT finished it."]}, "run_times": {"this_property": ["r²SCAN+rVV10 single point, 6 runs (5 atoms): from 10 s (100 k-points) to 25 s (100 k-points, spin-polarised) on 4 vCPUs, summing to 1.7 min.", "r²SCAN+rVV10 relaxation, 5 runs (5 atoms): from 28 s (64 k-points, 5 steps) to 77 s (121 k-points, 8 steps) on 4 vCPUs (Intel Xeon), summing to 4.5 min.", "r²SCAN+rVV10 relaxation, 3 runs: from 31 s (5 atoms, 338 k-points, 8 steps) to 74 min (75 atoms, 2×2×2 k-mesh, 7 steps) on 16 vCPUs (Intel Xeon), summing to 75 min.", "r²SCAN+rVV10 single point with band energies, 6 runs (5 atoms): from 8 s (144 k-points, bands at 23 k-points) to 20 s (144 k-points, bands at 94 k-points) on 4 vCPUs, summing to 81 s.", "r²SCAN+rVV10 single point with band energies (75 atoms, 1 k-point, bands at 8 k-points): 12 min on 16 vCPUs (Intel Xeon).", "r²SCAN+rVV10+SOC single point with band energies, 3 runs (5 atoms, bands at 6 k-points): from 28 s (100 k-points) to 52 s (15 k-points) on 4 vCPUs (Intel Xeon), summing to 2.1 min.", "r²SCAN+rVV10+SOC single point with band energies, 2 runs: 66 s (5 atoms, 100 k-points, with a search for the band edges) and 88 min (75 atoms, 1 k-point, bands at 1 k-point) on 16 vCPUs (Intel Xeon).", "The learned potential PET-MAD, first guess at the structure, which DFT may not use (5 atoms): 11 s on 4 vCPUs (Intel Xeon).", "The learned potential PET-MAD, relaxations of the shaken end members, with the choice of their supercell (75 atoms): 25 s on 4 vCPUs (Intel Xeon).", "HSE06 single point with band energies, 4 runs (5 atoms, bands at 6 k-points): from 66 s (121 k-points) to 2.5 min (15 k-points) on 16 vCPUs, summing to 6.4 min.", "icet and the learned potential PET-MAD, search for a special quasirandom structure, and its relaxation to start DFT from (75 atoms): 31 s on 4 vCPUs (Intel Xeon).", "HSE06 single point with unfolded bands (75 atoms, 1 k-point, bands at 3 k-points): 30 min on 32 vCPUs (AMD EPYC).", "Together these used 65 vCPU-hours.", "Of these, the runs added for a random alloy's supercell used 65 vCPU-hours.", "Its runs, timed or not, include those on its pure end members."]}}